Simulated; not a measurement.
{"formula": "BaNb2O4", "space_group": "Pbcm", "property": "point defect", "of": {"defect": "N on O's site", "site": ["O", "8e", 0.0127, 0.1513, 0.5045]}, "method": {"name": "HSE06 supercell at one k-point, with the atoms held where r²SCAN left them after a search in PBEsol, and corrected for its size", "program": "VASP 6.6.1, with our DFT code for the band gap and the permittivities, and pydefect 0.10.1 for the correction"}, "notes": ["Only the nearest neighbours are listed, so longer bonds may be left out.", "A shallow level's depth isn't the hybrid's own, since the model takes its mass and permittivity from the study in r²SCAN."], "structure": {"cell": {"a": 5.12, "b": 13.248, "c": 5.907}, "sites": [["Ba", "4d", 0.2085, 0.0038, 0.25], ["Nb", "4c", 0.3481, 0.25, 0], ["Nb", "4d", 0.1533, 0.748, 0.25], ["O", "4d", 0.4815, 0.6519, 0.25], ["O", "4d", 0.4882, 0.8451, 0.25], ["O", "8e", 0.0127, 0.1513, 0.5045]], "relaxed_in": "r²SCAN", "starting_structure": "a guess, made by putting other elements into another crystal's structure, and relaxing or resizing it with learned potentials"}, "values": {"host_band_gap_eV": 1.46, "stable_charges": [0, -1], "transition_levels": [{"charges": "0/-1", "above_valence_band_eV": 0.04, "below_conduction_band_eV": 1.42, "kind": "shallow acceptor"}]}, "ground_state": {"method": "r²SCAN", "program": "our DFT code", "energy_above_hull_meV_per_atom": 44, "magnetic_order": "none"}, "notes_on_the_results": {"notes": ["Charges from +1 to −1 were calculated, in a supercell of 112 atoms whose images lie 11.8 Å apart. There, at one mean-value k-point, away from Γ, VASP relaxed ten defect structures with PBEsol, and then, with r²SCAN, the best at each charge that the defect held. A relaxation stops, often at its first step in the second functional, once it is predicted to gain under 4 meV more in the first or 8 meV in the second, and that gain is counted. One that runs out of steps may have up to 50 meV left. The size correction (after Kumagai and Oba) uses a static permittivity of 10.6 to 15.6 by axis. Of three sites it is on the one that is lowest at a charge of −1, by 0.09 and 0.19 eV in PBEsol. Its other charges were started only there, and on another site its levels may differ.", "VASP then ran HSE06 on two of the defect's structures and on the perfect cell, with the atoms held. Those are the states that were stable in r²SCAN or might become so, and the hybrid hasn't tested any other charge. The valence-band top is the perfect cell's highest level, moved by r²SCAN's step from its k-point to the true top, and the gap of 1.5 eV is HSE06's by our DFT code.", "As the Fermi level rises through the gap, the defect's charge goes from 0 to −1. (0/−1) is shallow: no deeper state of its hole was found, and a hydrogen-like model with a calculated band mass of 0.53 free-electron masses binds it by roughly 0.041 eV. No positive state was found to be stable in the gap.", "Counting from the valence-band top, the study from r²SCAN's energies, in the same gap, has (0/−1) shallow, about 0.041 eV from the valence-band top by a hydrogen-like model.", "At a charge of −1, it has 3 Nb at 2.13 Å and 1 O at 2.64 Å, where O had 3 Nb at 2.15 Å and 1 O at 2.61 Å.", "The remaining notes are on the crystal's structure and ground state.", "At its size, the gap in r²SCAN is typically 20 to 40% too narrow, by our tests, and can be under half the real one."], "on_the_method": {"known_error": "Only two deep acceptors' levels were checked, which were 0.06 and 0.13 eV deeper than measured."}}, "run_times": {"this_property": ["Our DFT code, r²SCAN single point (28 atoms, 24 k-points): 14 s on 4 vCPUs (Intel Xeon).", "Our DFT code, HSE06 single point with band energies (28 atoms, 36 k-points, bands at 1 k-point): 2.5 min on 32 vCPUs (Intel Xeon).", "Our DFT code, HSE06 single point (28 atoms, 36 k-points): 2.1 min on 32 vCPUs (Intel Xeon).", "Our DFT code, r²SCAN single point with band energies (28 atoms, 64 k-points, bands at 4 k-points): 37 s on 4 vCPUs (Intel Xeon).", "Our DFT code, r²SCAN DFPT Γ-point phonons, permittivity and Born charges with their ground state (28 atoms, 60 k-points, further k-points of its own for the field's response): 2.8 min on 16 vCPUs (AMD EPYC).", "pydefect, finite-size charge corrections, 10 runs: 2 to 6 s each on 4 vCPUs (AMD EPYC), summing to 29 s.", "Its runs, timed or not, include those on the perfect crystal, and the semilocal search for the defect's structures."]}}